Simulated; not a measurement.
{"formula": "Sr3Sc2IrO9", "space_group": "P-3m1", "property": "magnetocrystalline anisotropy and orbital moments", "method": {"name": "r²SCAN with spin–orbit coupling, in the projected form, by second variation", "program": "dft", "known_error": "Our tests hardly cover such a crystal, and so don't give its error. r²SCAN has no unique form for spins that can tilt. On 60 random magnets with small cells, in the DFT code but with older PAW data and coarser k-meshes, the spin–orbit part in its multicollinear form, which we trust less, differed from the projected form's by a median of 21%, and had the other sign for 6. In the projected form, second variation came within 10% of self-consistent runs for 56 of the 58 of those that had both."}, "notes": ["These values belong to the calculated collinear order, which may well not be the real one, and another order would have others.", "With so heavy an element, second variation can be a third off a self-consistent result.", "With 4d and 5d ions we have set three insulators against measurements, whose sizes are uncertain by a factor of two or three. For SrRu₂O₆ and NaOsO₃ r²SCAN gave the measured easy axis, but a smaller size, by up to about five times, or fifteen with canting left out. For (NH₄)₂ReF₆, with rubidium standing in for its ammonium, it gave about twice the size that a powder's susceptibility suggests, and the other sign.", "The anisotropy is for 0 K, and includes the dipolar energy. We haven't tested the orbital moments against measurements.", "An element's sites are numbered as they come in the structure.", "The remaining notes are on the crystal's structure and ground state.", "With spin–orbit coupling a gap in r²SCAN is usually too narrow, so it needn't be nearer the real one than the gap without.", "The magnetic orders were compared without spin–orbit coupling, which is strong on Ir, and can change which is lowest.", "r²SCAN can choose the wrong magnetic order, or give one to a crystal that really has none."], "caution": "The crystal's structure or ground state is in some doubt; see the notes after the results.", "structure": {"cell": {"a": 5.705, "c": 6.979}, "sites": [["Sr", "1a", 0, 0, 0], ["Sr", "2d", "1/3", "2/3", 0.3161], ["Sc", "2d", "1/3", "2/3", 0.8386], ["Ir", "1b", 0, 0, 0.5], ["O", "3e", 0.5, 0, 0], ["O", "6i", 0.1591, 0.8409, 0.6572]], "relaxed_in": "r²SCAN", "starting_structure": "a guess, made by putting other elements into another crystal's structure, and relaxing or resizing it with learned potentials"}, "values": {"anisotropy_constant_MJ_per_m3": 2.65, "anisotropy_energy_meV_per_magnetic_atom": 3.3, "easy_axis": "[0.35 0.70 1]", "hard_axis": "a", "direction_is_clear_of_the_known_error": null, "orbital_moments_μB": {"spins along [0.35 0.70 1]": {"Ir": -0.027, "O2": 0.01}, "spins along [0.50 1 −0.35]": {"Ir": -0.022, "O2": 0.011}}}, "ground_state": {"method": "r²SCAN", "program": "dft", "energy_above_hull_meV_per_atom": 0, "magnetic_order": "antiferromagnetic"}, "notes_on_the_results": {"notes": ["In the calculated order, spins are opposed in 2/3 of the Ir–Ir pairs at 5.70 Å and in none at 6.98 Å. The real crystal's pattern can be another.", "These values may be far off, even in sign, since it is an insulator whose Ir has a d orbital of the minority spin that is 52% full.", "Spin–orbit coupling is added to the collinear state by second variation. In r²SCAN the spin moments within atomic spheres are Ir ±1.14, O2 ±0.16 μB. Without spin–orbit coupling, and on a rough k-mesh, the gap is about 0.7 eV.", "The easiest direction comes out as [0.35 0.70 1]. Spins along [0.50 1 −0.35] cost 3.25 meV per magnetic atom more, and along a, the hardest, 3.84. The barrier between the first two is K = 2.65 MJ/m³. The order has less symmetry than the crystal, and this is for the domain whose spins are reversed by the shortest step along [110] and kept by that along a.", "In meV per magnetic atom, the energy along [0.50 1 −0.35] less that along [0.35 0.70 1] is made of +3.25 from spin–orbit coupling in second variation and +0.01 from the dipolar fields between the atoms (without a sample's shape). Half the change in each element's spin–orbit energy is Sr +0.00, Sc +0.00, Ir +2.87, O +0.02. That splits what two elements cause together equally between them, and would add up to the first part if second order were exact.", "Orbital moments are means over a site's atoms, projected on orthogonalised (Löwdin) atomic orbitals, in second variation, and positive where parallel to the atom's spin.", "The dipolar part is summed over the spin density of the run without spin–orbit coupling. It leaves out each atom's field on itself, taking an atom to be all the points that lie nearest to it.", "In its projected form, r²SCAN sees the spin density only along the direction that is being tested, so a tilt of the spins away from that direction has no exchange field.", "The finest k-mesh has 384 points, with a smearing of 0.05 eV. The directions are compared by their free energies at that smearing. The PAW data and the cutoff, of 627 eV, are the defaults of the DFT code.", "The remaining notes are on the crystal's structure and ground state.", "Without a U, the gap in r²SCAN of a compound with moments on an open d shell can be several times too narrow."]}, "run_times": {"this_property": ["r²SCAN single point (30 atoms, 48 k-points, spin-polarised): 52 s on 8 vCPUs (Intel Xeon).", "NumPy and SciPy, dipolar sum over the spin density: 31 s on 8 vCPUs (Intel Xeon).", "r²SCAN single point with force-theorem magnetic anisotropy, continued from the converged state, 2 runs (30 atoms, 48 k-points, spin-polarised): 2.4 min and 9.0 min (384-point k-mesh for the non-self-consistent bands) on 8 vCPUs (Intel Xeon).", "Together these used 1.7 vCPU-hours."]}}